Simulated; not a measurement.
{"material": "amorphous Ba₀.₉La₀.₁O₁.₀₅ on GaN", "family": "amorphous insulators on GaN and silicon carbide", "design": {"channel": "GaN", "host": "Ba", "guest": "La", "share": 0.1, "nitrogen": 0}, "what": "one periodic stack of amorphous Ba₀.₉La₀.₁O₁.₀₅ and GaN(0001), with two interfaces", "formula": "Ba41Ga120La4H18N120O56", "method": "Quenched from the melt with the learned potential PET-MAD, and partly relaxed in r²SCAN with the channel's inner planes held. The barriers use this stack's line-up, HSE06 edges for the channel, and dielectric-dependent PBE0 edges for the vibrating glass. The channel is two mirrored halves, whose backs are capped with hydrogen and face each other across a gap.", "check_against_measurements": {"summary": "Barriers for holes were compared with 18 photoemission values from three groups, mostly of simple oxides on GaN. A change of insulator within one group's values was 0.63 eV off, against 1.03 eV for predicting no change, but among the metal oxides alone it was hardly better than predicting no change. Barriers for electrons failed the same check (1.6 eV off, no better than no change), and oxynitrides, the interface's own dipole and the other properties are unchecked.", "properties": {"barrier for holes": {"bar": "missed, with an error in a change of 0.63 eV, where 0.5 was allowed and predicting no change gives 1.03", "least_change_taken_as_resolved": "0.65 eV"}}, "failed": {"barrier for electrons": "an error in a change of 1.63 eV, against a bar of 0.50 and 1.60 for predicting no change"}}, "known_limit": "Against 12 measured cases on GaN and SiC, ten of this method's conduction edges were within about 0.8 eV, as often high as low. MgO's was about 3 eV too low, and that of an oxide of Al and Ti 1.5 eV too high. So a change in the barrier for electrons between insulators was no better than predicting none.", "caveats": ["By our own rule, a cell is partly crystallised if its cations' strongest Bragg peak is over half a perfect crystal's. Glassy ones have 0.15 to 0.4 of it, and some lie between.", "The hybrid's gaps of these glasses can miss those of real films by about 2 eV either way. Silica's is 9.9 eV against a measured 8.9 (Afanas'ev and Stesmans, 2000), and MgO's barriers on GaN are 2.3 eV for holes and 0.1 for electrons, against a measured 1.2 and 2.8 (Supardan and colleagues, 2019)."], "quench_ps": 13.8, "partly_crystallised": false, "strongest_bragg_peak_of_the_cations": 0.323, "barriers_ev": {"electrons": 0.762, "holes": -0.05}, "r2scan_gap_at_one_k_point_ev": 1.62, "largest_force_left_ev_angstrom": 0.097, "structure_from_learned_potential": {"lattice_angstrom": [[9.567, 5.524, 0.0], [-9.567, 5.524, 0.0], [0.0, 0.0, 53.886]], "sites_fractional": [["Ga", 0.997, 0.5015, 0.5124], ["Ga", 0.1653, 0.8366, 0.5124], ["Ga", 0.0243, 0.0116, 0.5195], ["Ga", 0.1682, 0.3354, 0.5214], ["Ga", 0.3267, 0.6641, 0.523], ["Ga", 0.3138, 0.1536, 0.5198], ["Ga", 0.4992, 0.5031, 0.5222], ["Ga", 0.6816, 0.8335, 0.5245], ["Ga", 0.4992, 0.9954, 0.5233], ["Ga", 0.6621, 0.3364, 0.5222], ["Ga", 0.8483, 0.6723, 0.5214], ["Ga", 0.835, 0.1725, 0.5235], ["N", 0.1659, 0.6689, 0.5072], ["N", 0.3375, 0.9997, 0.5081], ["N", 0.1698, 0.1793, 0.5055], ["N", 0.3327, 0.5037, 0.5094], ["N", 0.505, 0.8302, 0.5117], ["N", 0.4895, 0.3269, 0.5107], ["N", 0.6749, 0.6661, 0.5101], ["N", 0.8451, 0.0067, 0.5116], ["N", 0.6644, 0.1669, 0.5107], ["N", 0.829, 0.4987, 0.5078], ["N", 0.0008, 0.8384, 0.5064], ["N", 0.0002, 0.3358, 0.5088], ["Ga", 0.1691, 0.6669, 0.4705], ["Ga", 0.3374, 0.0031, 0.4715], ["Ga", 0.1671, 0.1683, 0.4709], ["Ga", 0.3334, 0.5001, 0.4732], ["Ga", 0.5015, 0.8328, 0.4742], ["Ga", 0.4983, 0.3331, 0.4734], ["Ga", 0.6672, 0.667, 0.4735], ["Ga", 0.8342, 0.0006, 0.4739], ["Ga", 0.6666, 0.1668, 0.4737], ["Ga", 0.8297, 0.4996, 0.4714], ["Ga", 0.9973, 0.8336, 0.4706], ["Ga", 0.0, 0.3302, 0.472], ["N", 0.0, 0.5, 0.4606], ["N", 0.1667, 0.8333, 0.4606], ["N", 0.0, 0.0, 0.4606], ["N", 0.1667, 0.3333, 0.4606], ["N", 0.3333, 0.6667, 0.4606], ["N", 0.3333, 0.1667, 0.4606], ["N", 0.5, 0.5, 0.4606], ["N", 0.6667, 0.8333, 0.4606], ["N", 0.5, 0.0, 0.4606], ["N", 0.6667, 0.3333, 0.4606], ["N", 0.8333, 0.6667, 0.4606], ["N", 0.8333, 0.1667, 0.4606], ["Ga", 0.0, 0.5, 0.4243], ["Ga", 0.1667, 0.8333, 0.4243], ["Ga", 0.0, 0.0, 0.4243], ["Ga", 0.1667, 0.3333, 0.4243], ["Ga", 0.3333, 0.6667, 0.4243], ["Ga", 0.3333, 0.1667, 0.4243], ["Ga", 0.5, 0.5, 0.4243], ["Ga", 0.6667, 0.8333, 0.4243], ["Ga", 0.5, 0.0, 0.4243], ["Ga", 0.6667, 0.3333, 0.4243], ["Ga", 0.8333, 0.6667, 0.4243], ["Ga", 0.8333, 0.1667, 0.4243], ["N", 0.1667, 0.6667, 0.4124], ["N", 0.3333, 1.0, 0.4124], ["N", 0.1667, 0.1667, 0.4124], ["N", 0.3333, 0.5, 0.4124], ["N", 0.5, 0.8333, 0.4124], ["N", 0.5, 0.3333, 0.4124], ["N", 0.6667, 0.6667, 0.4124], ["N", 0.8333, 1.0, 0.4124], ["N", 0.6667, 0.1667, 0.4124], ["N", 0.8333, 0.5, 0.4124], ["N", 0.0, 0.8333, 0.4124], ["N", 1.0, 0.3333, 0.4124], ["Ga", 0.1667, 0.6667, 0.3761], ["Ga", 0.3333, 1.0, 0.3761], ["Ga", 0.1667, 0.1667, 0.3761], ["Ga", 0.3333, 0.5, 0.3761], ["Ga", 0.5, 0.8333, 0.3761], ["Ga", 0.5, 0.3333, 0.3761], ["Ga", 0.6667, 0.6667, 0.3761], ["Ga", 0.8333, 1.0, 0.3761], ["Ga", 0.6667, 0.1667, 0.3761], ["Ga", 0.8333, 0.5, 0.3761], ["Ga", 0.0, 0.8333, 0.3761], ["Ga", 1.0, 0.3333, 0.3761], ["N", 0.0, 0.5, 0.3642], ["N", 0.1667, 0.8333, 0.3642], ["N", 0.0, 0.0, 0.3642], ["N", 0.1667, 0.3333, 0.3642], ["N", 0.3333, 0.6667, 0.3642], ["N", 0.3333, 0.1667, 0.3642], ["N", 0.5, 0.5, 0.3642], ["N", 0.6667, 0.8333, 0.3642], ["N", 0.5, 0.0, 0.3642], ["N", 0.6667, 0.3333, 0.3642], ["N", 0.8333, 0.6667, 0.3642], ["N", 0.8333, 0.1667, 0.3642], ["Ga", 0.0, 0.5, 0.3279], ["Ga", 0.1667, 0.8333, 0.3279], ["Ga", 0.0, 0.0, 0.3279], ["Ga", 0.1667, 0.3333, 0.3279], ["Ga", 0.3333, 0.6667, 0.3279], ["Ga", 0.3333, 0.1667, 0.3279], ["Ga", 0.5, 0.5, 0.3279], ["Ga", 0.6667, 0.8333, 0.3279], ["Ga", 0.5, 0.0, 0.3279], ["Ga", 0.6667, 0.3333, 0.3279], ["Ga", 0.8333, 0.6667, 0.3279], ["Ga", 0.8333, 0.1667, 0.3279], ["N", 0.1667, 0.6667, 0.316], ["N", 0.3333, 1.0, 0.316], ["N", 0.1667, 0.1667, 0.316], ["N", 0.3333, 0.5, 0.316], ["N", 0.5, 0.8333, 0.316], ["N", 0.5, 0.3333, 0.316], ["N", 0.6667, 0.6667, 0.316], ["N", 0.8333, 1.0, 0.316], ["N", 0.6667, 0.1667, 0.316], ["N", 0.8333, 0.5, 0.316], ["N", 0.0, 0.8333, 0.316], ["N", 1.0, 0.3333, 0.316], ["H", 0.3333, 1.0, 0.2971], ["H", 0.1667, 0.1667, 0.2971], ["H", 0.3333, 0.5, 0.2971], ["H", 0.5, 0.8333, 0.2971], ["H", 0.6667, 0.6667, 0.2971], ["H", 0.6667, 0.1667, 0.2971], ["H", 0.8333, 0.5, 0.2971], ["H", 0.0, 0.8333, 0.2971], ["H", 1.0, 0.3333, 0.2971], ["Ga", 0.9994, 0.4967, 0.9977], ["Ga", 0.1661, 0.8374, 0.9964], ["Ga", 0.0008, 0.0146, 0.0023], ["Ga", 0.1514, 0.3124, 0.0018], ["Ga", 0.332, 0.6636, 0.9984], ["Ga", 0.3393, 0.172, 0.9983], ["Ga", 0.4983, 0.4964, 0.0059], ["Ga", 0.6708, 0.8337, 0.9998], ["Ga", 0.5035, 0.0005, 0.9967], ["Ga", 0.6751, 0.3337, 0.0098], ["Ga", 0.8267, 0.6593, 0.9973], ["Ga", 0.8561, 0.1679, 0.0005], ["N", 0.1654, 0.6682, 0.0099], ["N", 0.3375, 0.003, 0.0099], ["N", 0.1768, 0.1643, 0.014], ["N", 0.3257, 0.489, 0.0105], ["N", 0.5, 0.8319, 0.0106], ["N", 0.5058, 0.3331, 0.0132], ["N", 0.6645, 0.6635, 0.0122], ["N", 0.8291, 0.9963, 0.0142], ["N", 0.6776, 0.1653, 0.0102], ["N", 0.8396, 0.5042, 0.0128], ["N", 0.9949, 0.8358, 0.0092], ["N", 0.0036, 0.34, 0.0136], ["Ga", 0.1664, 0.6674, 0.0468], ["Ga", 0.3333, 0.9997, 0.0467], ["Ga", 0.1682, 0.1661, 0.0493], ["Ga", 0.3305, 0.4993, 0.0484], ["Ga", 0.4999, 0.8332, 0.0471], ["Ga", 0.4976, 0.3317, 0.05], ["Ga", 0.6688, 0.6685, 0.0486], ["Ga", 0.8327, 0.9993, 0.0494], ["Ga", 0.6675, 0.1617, 0.0485], ["Ga", 0.8383, 0.5045, 0.0491], ["Ga", 0.0003, 0.8338, 0.0468], ["Ga", 0.9999, 0.3348, 0.049], ["N", 0.0, 0.5, 0.0601], ["N", 0.1667, 0.8333, 0.0601], ["N", 0.0, 0.0, 0.0601], ["N", 0.1667, 0.3333, 0.0601], ["N", 0.3333, 0.6667, 0.0601], ["N", 0.3333, 0.1667, 0.0601], ["N", 0.5, 0.5, 0.0601], ["N", 0.6667, 0.8333, 0.0601], ["N", 0.5, 0.0, 0.0601], ["N", 0.6667, 0.3333, 0.0601], ["N", 0.8333, 0.6667, 0.0601], ["N", 0.8333, 0.1667, 0.0601], ["Ga", 0.0, 0.5, 0.0964], ["Ga", 0.1667, 0.8333, 0.0964], ["Ga", 0.0, 0.0, 0.0964], ["Ga", 0.1667, 0.3333, 0.0964], ["Ga", 0.3333, 0.6667, 0.0964], ["Ga", 0.3333, 0.1667, 0.0964], ["Ga", 0.5, 0.5, 0.0964], ["Ga", 0.6667, 0.8333, 0.0964], ["Ga", 0.5, 0.0, 0.0964], ["Ga", 0.6667, 0.3333, 0.0964], ["Ga", 0.8333, 0.6667, 0.0964], ["Ga", 0.8333, 0.1667, 0.0964], ["N", 0.1667, 0.6667, 0.1083], ["N", 0.3333, 1.0, 0.1083], ["N", 0.1667, 0.1667, 0.1083], ["N", 0.3333, 0.5, 0.1083], ["N", 0.5, 0.8333, 0.1083], ["N", 0.5, 0.3333, 0.1083], ["N", 0.6667, 0.6667, 0.1083], ["N", 0.8333, 1.0, 0.1083], ["N", 0.6667, 0.1667, 0.1083], ["N", 0.8333, 0.5, 0.1083], ["N", 0.0, 0.8333, 0.1083], ["N", 1.0, 0.3333, 0.1083], ["Ga", 0.1667, 0.6667, 0.1446], ["Ga", 0.3333, 1.0, 0.1446], ["Ga", 0.1667, 0.1667, 0.1446], ["Ga", 0.3333, 0.5, 0.1446], ["Ga", 0.5, 0.8333, 0.1446], ["Ga", 0.5, 0.3333, 0.1446], ["Ga", 0.6667, 0.6667, 0.1446], ["Ga", 0.8333, 1.0, 0.1446], ["Ga", 0.6667, 0.1667, 0.1446], ["Ga", 0.8333, 0.5, 0.1446], ["Ga", 0.0, 0.8333, 0.1446], ["Ga", 1.0, 0.3333, 0.1446], ["N", 0.0, 0.5, 0.1565], ["N", 0.1667, 0.8333, 0.1565], ["N", 0.0, 0.0, 0.1565], ["N", 0.1667, 0.3333, 0.1565], ["N", 0.3333, 0.6667, 0.1565], ["N", 0.3333, 0.1667, 0.1565], ["N", 0.5, 0.5, 0.1565], ["N", 0.6667, 0.8333, 0.1565], ["N", 0.5, 0.0, 0.1565], ["N", 0.6667, 0.3333, 0.1565], ["N", 0.8333, 0.6667, 0.1565], ["N", 0.8333, 0.1667, 0.1565], ["Ga", 0.0, 0.5, 0.1928], ["Ga", 0.1667, 0.8333, 0.1928], ["Ga", 0.0, 0.0, 0.1928], ["Ga", 0.1667, 0.3333, 0.1928], ["Ga", 0.3333, 0.6667, 0.1928], ["Ga", 0.3333, 0.1667, 0.1928], ["Ga", 0.5, 0.5, 0.1928], ["Ga", 0.6667, 0.8333, 0.1928], ["Ga", 0.5, 0.0, 0.1928], ["Ga", 0.6667, 0.3333, 0.1928], ["Ga", 0.8333, 0.6667, 0.1928], ["Ga", 0.8333, 0.1667, 0.1928], ["N", 0.1667, 0.6667, 0.2047], ["N", 0.3333, 1.0, 0.2047], ["N", 0.1667, 0.1667, 0.2047], ["N", 0.3333, 0.5, 0.2047], ["N", 0.5, 0.8333, 0.2047], ["N", 0.5, 0.3333, 0.2047], ["N", 0.6667, 0.6667, 0.2047], ["N", 0.8333, 1.0, 0.2047], ["N", 0.6667, 0.1667, 0.2047], ["N", 0.8333, 0.5, 0.2047], ["N", 0.0, 0.8333, 0.2047], ["N", 1.0, 0.3333, 0.2047], ["H", 0.3333, 1.0, 0.2236], ["H", 0.1667, 0.1667, 0.2236], ["H", 0.3333, 0.5, 0.2236], ["H", 0.5, 0.8333, 0.2236], ["H", 0.6667, 0.6667, 0.2236], ["H", 0.6667, 0.1667, 0.2236], ["H", 0.8333, 0.5, 0.2236], ["H", 0.0, 0.8333, 0.2236], ["H", 1.0, 0.3333, 0.2236], ["O", 0.5008, 0.5214, 0.5558], ["O", 0.0078, 0.1646, 0.979], ["O", 0.5097, 0.5469, 0.6092], ["Ba", 0.422, 0.238, 0.6956], ["Ba", 0.1546, 0.6422, 0.9383], ["O", 0.1206, 0.3295, 0.6136], ["O", 0.2984, 0.039, 0.666], ["O", 0.5794, 0.2537, 0.9123], ["La", 0.161, 0.0366, 0.8117], ["O", 0.3323, 0.6397, 0.8375], ["O", 0.684, 0.2782, 0.6717], ["O", 0.0588, 0.9385, 0.6079], ["O", 0.1565, 0.8453, 0.9627], ["Ba", 0.2039, 0.6632, 0.7587], ["Ba", 0.1362, 0.3708, 0.6987], ["O", 0.3486, 0.5905, 0.9077], ["O", 0.3397, 0.6457, 0.9651], ["O", 0.6881, 0.6212, 0.7937], ["Ba", 0.7462, 0.7314, 0.8359], ["Ba", 0.021, 0.7239, 0.6331], ["La", 0.6354, 0.1783, 0.5793], ["Ba", 0.8963, 0.751, 0.7646], ["Ba", 0.7665, 0.9909, 0.769], ["O", 0.8368, 0.1996, 0.5571], ["O", 0.7113, 0.9506, 0.8467], ["Ba", 0.6552, 0.3203, 0.8687], ["O", 0.7944, 0.6122, 0.9649], ["La", 0.7202, 0.5861, 0.5768], ["Ba", 0.352, 0.0603, 0.935], ["Ba", 0.5121, 0.7177, 0.7271], ["Ba", 0.1457, 0.127, 0.6426], ["Ba", 0.5739, 0.3437, 0.8076], ["Ba", 0.2696, 0.0544, 0.8726], ["Ba", 0.3956, 0.0542, 0.7544], ["O", 0.9122, 0.4567, 0.8506], ["O", 0.2764, 0.764, 0.6178], ["O", 0.4999, 0.8038, 0.7765], ["O", 0.7733, 0.8394, 0.7339], ["O", 0.1925, 0.859, 0.7891], ["O", 0.46, 0.1231, 0.8413], ["Ba", 0.9384, 0.2752, 0.8241], ["Ba", 0.8667, 0.5179, 0.6956], ["O", 0.0408, 0.8552, 0.8456], ["O", 0.4683, 0.9857, 0.5571], ["Ba", 0.9322, 0.045, 0.5791], ["O", 0.047, 0.4615, 0.7894], ["O", 0.9101, 0.2165, 0.7384], ["O", 0.47, 0.197, 0.6068], ["Ba", 0.9233, 0.8525, 0.9446], ["Ba", 0.5874, 0.4036, 0.6367], ["Ba", 0.9418, 0.037, 0.8747], ["Ba", 0.6908, 0.1129, 0.7048], ["O", 0.4348, 0.8969, 0.7186], ["O", 0.7054, 0.0938, 0.612], ["O", 0.9842, 0.0073, 0.787], ["Ba", 0.9691, 0.9601, 0.7022], ["O", 0.5648, 0.4758, 0.8485], ["Ba", 0.1954, 0.8668, 0.5753], ["Ba", 0.2671, 0.3666, 0.9357], ["O", 0.1422, 0.3008, 0.5545], ["Ba", 0.4307, 0.5739, 0.7931], ["O", 0.9663, 0.4478, 0.9652], ["O", 0.6713, 0.3753, 0.5557], ["O", 0.3072, 0.5028, 0.7456], ["O", 0.9599, 0.5786, 0.7406], ["O", 0.9606, 0.1482, 0.6743], ["La", 0.8448, 0.3521, 0.7597], ["Ba", 0.2181, 0.8202, 0.6906], ["O", 0.3602, 0.2402, 0.9668], ["O", 0.2644, 0.6471, 0.555], ["O", 0.8846, 0.8245, 0.8995], ["Ba", 0.9855, 0.6914, 0.8808], ["O", 0.9627, 0.7592, 0.6789], ["Ba", 0.4858, 0.7418, 0.5806], ["Ba", 0.3226, 0.4138, 0.863], ["O", 0.1331, 0.1857, 0.8422], ["O", 0.9245, 0.6882, 0.5527], ["Ba", 0.7027, 0.3532, 0.95], ["Ba", 0.1152, 0.6538, 0.8229], ["Ba", 0.1654, 0.2379, 0.7571], ["O", 0.3313, 0.3744, 0.671], ["O", 0.7194, 0.8528, 0.9673], ["Ba", 0.3368, 0.3148, 0.5818], ["O", 0.7232, 0.1965, 0.7949], ["O", 0.2216, 0.0905, 0.7265], ["O", 0.8078, 0.5203, 0.6106], ["O", 0.2402, 0.8348, 0.8977], ["Ba", 0.5338, 0.9665, 0.8181], ["Ba", 0.4545, 0.0064, 0.6349], ["Ba", 0.0516, 0.4378, 0.576], ["O", 0.6378, 0.2513, 0.7354], ["Ba", 0.8812, 0.2662, 0.642], ["O", 0.1685, 0.0424, 0.5453], ["Ba", 0.4181, 0.7746, 0.8763], ["Ba", 0.5382, 0.8244, 0.9403], ["O", 0.5222, 0.0241, 0.9632], ["Ba", 0.301, 0.5381, 0.6373], ["O", 0.3388, 0.2262, 0.7879], ["O", 0.7192, 0.833, 0.5581], ["O", 0.21, 0.2011, 0.9023], ["O", 0.0944, 0.5413, 0.6761]]}, "structure_after_r2scan": {"lattice_angstrom": [[9.567, 5.524, 0.0], [-9.567, 5.524, 0.0], [0.0, 0.0, 53.886]], "sites_fractional": [["Ga", 0.9994, 0.5065, 0.5136], ["Ga", 0.1644, 0.8514, 0.5175], ["Ga", 0.0175, 0.0065, 0.5191], ["Ga", 0.1653, 0.3322, 0.5217], ["Ga", 0.3239, 0.6633, 0.5233], ["Ga", 0.3182, 0.152, 0.5184], ["Ga", 0.4954, 0.4996, 0.5225], ["Ga", 0.6749, 0.8305, 0.5248], ["Ga", 0.4964, 0.9945, 0.5226], ["Ga", 0.6636, 0.3357, 0.5219], ["Ga", 0.8446, 0.6712, 0.5206], ["Ga", 0.8324, 0.1715, 0.5235], ["N", 0.1655, 0.678, 0.5087], ["N", 0.34, 0.9999, 0.5067], ["N", 0.1683, 0.1752, 0.5062], ["N", 0.3295, 0.5013, 0.5095], ["N", 0.5022, 0.8284, 0.5114], ["N", 0.4911, 0.3274, 0.5102], ["N", 0.6701, 0.6639, 0.5101], ["N", 0.8408, 0.0047, 0.5117], ["N", 0.6637, 0.1661, 0.5102], ["N", 0.8291, 0.4986, 0.5076], ["N", 0.9956, 0.8353, 0.5058], ["N", 0.9992, 0.3374, 0.5091], ["Ga", 0.1694, 0.67, 0.4719], ["Ga", 0.3358, 0.0007, 0.4714], ["Ga", 0.1669, 0.168, 0.4712], ["Ga", 0.333, 0.5, 0.4735], ["Ga", 0.5009, 0.8325, 0.4743], ["Ga", 0.4986, 0.333, 0.4734], ["Ga", 0.6668, 0.6668, 0.4737], ["Ga", 0.8337, 0.0001, 0.4741], ["Ga", 0.6658, 0.1663, 0.4738], ["Ga", 0.8305, 0.4996, 0.4717], ["Ga", 0.9986, 0.8332, 0.4709], ["Ga", 0.9999, 0.3312, 0.4725], ["N", 0.0, 0.5, 0.4606], ["N", 0.1667, 0.8333, 0.4606], ["N", 0.0, 0.0, 0.4606], ["N", 0.1667, 0.3333, 0.4606], ["N", 0.3333, 0.6667, 0.4606], ["N", 0.3333, 0.1667, 0.4606], ["N", 0.5, 0.5, 0.4606], ["N", 0.6667, 0.8333, 0.4606], ["N", 0.5, 0.0, 0.4606], ["N", 0.6667, 0.3333, 0.4606], ["N", 0.8333, 0.6667, 0.4606], ["N", 0.8333, 0.1667, 0.4606], ["Ga", 0.0, 0.5, 0.4243], ["Ga", 0.1667, 0.8333, 0.4243], ["Ga", 0.0, 0.0, 0.4243], ["Ga", 0.1667, 0.3333, 0.4243], ["Ga", 0.3333, 0.6667, 0.4243], ["Ga", 0.3333, 0.1667, 0.4243], ["Ga", 0.5, 0.5, 0.4243], ["Ga", 0.6667, 0.8333, 0.4243], ["Ga", 0.5, 0.0, 0.4243], ["Ga", 0.6667, 0.3333, 0.4243], ["Ga", 0.8333, 0.6667, 0.4243], ["Ga", 0.8333, 0.1667, 0.4243], ["N", 0.1667, 0.6667, 0.4124], ["N", 0.3333, 1.0, 0.4124], ["N", 0.1667, 0.1667, 0.4124], ["N", 0.3333, 0.5, 0.4124], ["N", 0.5, 0.8333, 0.4124], ["N", 0.5, 0.3333, 0.4124], ["N", 0.6667, 0.6667, 0.4124], ["N", 0.8333, 1.0, 0.4124], ["N", 0.6667, 0.1667, 0.4124], ["N", 0.8333, 0.5, 0.4124], ["N", 0.0, 0.8333, 0.4124], ["N", 1.0, 0.3333, 0.4124], ["Ga", 0.1667, 0.6667, 0.3761], ["Ga", 0.3333, 1.0, 0.3761], ["Ga", 0.1667, 0.1667, 0.3761], ["Ga", 0.3333, 0.5, 0.3761], ["Ga", 0.5, 0.8333, 0.3761], ["Ga", 0.5, 0.3333, 0.3761], ["Ga", 0.6667, 0.6667, 0.3761], ["Ga", 0.8333, 1.0, 0.3761], ["Ga", 0.6667, 0.1667, 0.3761], ["Ga", 0.8333, 0.5, 0.3761], ["Ga", 0.0, 0.8333, 0.3761], ["Ga", 1.0, 0.3333, 0.3761], ["N", 0.0, 0.5, 0.3642], ["N", 0.1667, 0.8333, 0.3642], ["N", 0.0, 0.0, 0.3642], ["N", 0.1667, 0.3333, 0.3642], ["N", 0.3333, 0.6667, 0.3642], ["N", 0.3333, 0.1667, 0.3642], ["N", 0.5, 0.5, 0.3642], ["N", 0.6667, 0.8333, 0.3642], ["N", 0.5, 0.0, 0.3642], ["N", 0.6667, 0.3333, 0.3642], ["N", 0.8333, 0.6667, 0.3642], ["N", 0.8333, 0.1667, 0.3642], ["Ga", 0.0, 0.5, 0.3279], ["Ga", 0.1667, 0.8333, 0.3279], ["Ga", 0.0, 0.0, 0.3279], ["Ga", 0.1667, 0.3333, 0.3279], ["Ga", 0.3333, 0.6667, 0.3279], ["Ga", 0.3333, 0.1667, 0.3279], ["Ga", 0.5, 0.5, 0.3279], ["Ga", 0.6667, 0.8333, 0.3279], ["Ga", 0.5, 0.0, 0.3279], ["Ga", 0.6667, 0.3333, 0.3279], ["Ga", 0.8333, 0.6667, 0.3279], ["Ga", 0.8333, 0.1667, 0.3279], ["N", 0.1667, 0.6667, 0.316], ["N", 0.3333, 1.0, 0.316], ["N", 0.1667, 0.1667, 0.316], ["N", 0.3333, 0.5, 0.316], ["N", 0.5, 0.8333, 0.316], ["N", 0.5, 0.3333, 0.316], ["N", 0.6667, 0.6667, 0.316], ["N", 0.8333, 1.0, 0.316], ["N", 0.6667, 0.1667, 0.316], ["N", 0.8333, 0.5, 0.316], ["N", 0.0, 0.8333, 0.316], ["N", 1.0, 0.3333, 0.316], ["H", 0.3333, 1.0, 0.2971], ["H", 0.1667, 0.1667, 0.2971], ["H", 0.3333, 0.5, 0.2971], ["H", 0.5, 0.8333, 0.2971], ["H", 0.6667, 0.6667, 0.2971], ["H", 0.6667, 0.1667, 0.2971], ["H", 0.8333, 0.5, 0.2971], ["H", 0.0, 0.8333, 0.2971], ["H", 1.0, 0.3333, 0.2971], ["Ga", 0.9987, 0.4946, 0.9978], ["Ga", 0.166, 0.8376, 0.9963], ["Ga", 0.0016, 0.0151, 0.0018], ["Ga", 0.1518, 0.3127, 0.0016], ["Ga", 0.3323, 0.6639, 0.9978], ["Ga", 0.3398, 0.1716, 0.9982], ["Ga", 0.499, 0.4964, 0.0049], ["Ga", 0.6704, 0.8345, 0.9994], ["Ga", 0.5026, 0.9996, 0.9965], ["Ga", 0.6758, 0.3348, 0.0092], ["Ga", 0.827, 0.6585, 0.9972], ["Ga", 0.8564, 0.1687, 1.0], ["N", 0.1653, 0.6676, 0.0098], ["N", 0.3375, 0.0028, 0.0102], ["N", 0.177, 0.1645, 0.0139], ["N", 0.3265, 0.4895, 0.0104], ["N", 0.4999, 0.8318, 0.0106], ["N", 0.5062, 0.3335, 0.0133], ["N", 0.6647, 0.6641, 0.0119], ["N", 0.8302, 0.9975, 0.014], ["N", 0.6774, 0.1656, 0.0103], ["N", 0.8403, 0.5044, 0.013], ["N", 0.9949, 0.8361, 0.0093], ["N", 0.0039, 0.3382, 0.0139], ["Ga", 0.1664, 0.6674, 0.0465], ["Ga", 0.3333, 0.9996, 0.0466], ["Ga", 0.1681, 0.1662, 0.0491], ["Ga", 0.3305, 0.4992, 0.048], ["Ga", 0.4998, 0.8332, 0.0469], ["Ga", 0.4979, 0.3319, 0.0497], ["Ga", 0.6685, 0.6684, 0.0482], ["Ga", 0.8327, 0.9994, 0.0491], ["Ga", 0.6676, 0.1618, 0.0481], ["Ga", 0.8381, 0.5044, 0.0489], ["Ga", 0.0, 0.8339, 0.0466], ["Ga", 1.0, 0.3346, 0.0489], ["N", 0.0, 0.5, 0.0601], ["N", 0.1667, 0.8333, 0.0601], ["N", 0.0, 0.0, 0.0601], ["N", 0.1667, 0.3333, 0.0601], ["N", 0.3333, 0.6667, 0.0601], ["N", 0.3333, 0.1667, 0.0601], ["N", 0.5, 0.5, 0.0601], ["N", 0.6667, 0.8333, 0.0601], ["N", 0.5, 0.0, 0.0601], ["N", 0.6667, 0.3333, 0.0601], ["N", 0.8333, 0.6667, 0.0601], ["N", 0.8333, 0.1667, 0.0601], ["Ga", 0.0, 0.5, 0.0964], ["Ga", 0.1667, 0.8333, 0.0964], ["Ga", 0.0, 0.0, 0.0964], ["Ga", 0.1667, 0.3333, 0.0964], ["Ga", 0.3333, 0.6667, 0.0964], ["Ga", 0.3333, 0.1667, 0.0964], ["Ga", 0.5, 0.5, 0.0964], ["Ga", 0.6667, 0.8333, 0.0964], ["Ga", 0.5, 0.0, 0.0964], ["Ga", 0.6667, 0.3333, 0.0964], ["Ga", 0.8333, 0.6667, 0.0964], ["Ga", 0.8333, 0.1667, 0.0964], ["N", 0.1667, 0.6667, 0.1083], ["N", 0.3333, 1.0, 0.1083], ["N", 0.1667, 0.1667, 0.1083], ["N", 0.3333, 0.5, 0.1083], ["N", 0.5, 0.8333, 0.1083], ["N", 0.5, 0.3333, 0.1083], ["N", 0.6667, 0.6667, 0.1083], ["N", 0.8333, 1.0, 0.1083], ["N", 0.6667, 0.1667, 0.1083], ["N", 0.8333, 0.5, 0.1083], ["N", 0.0, 0.8333, 0.1083], ["N", 1.0, 0.3333, 0.1083], ["Ga", 0.1667, 0.6667, 0.1446], ["Ga", 0.3333, 1.0, 0.1446], ["Ga", 0.1667, 0.1667, 0.1446], ["Ga", 0.3333, 0.5, 0.1446], ["Ga", 0.5, 0.8333, 0.1446], ["Ga", 0.5, 0.3333, 0.1446], ["Ga", 0.6667, 0.6667, 0.1446], ["Ga", 0.8333, 1.0, 0.1446], ["Ga", 0.6667, 0.1667, 0.1446], ["Ga", 0.8333, 0.5, 0.1446], ["Ga", 0.0, 0.8333, 0.1446], ["Ga", 1.0, 0.3333, 0.1446], ["N", 0.0, 0.5, 0.1565], ["N", 0.1667, 0.8333, 0.1565], ["N", 0.0, 0.0, 0.1565], ["N", 0.1667, 0.3333, 0.1565], ["N", 0.3333, 0.6667, 0.1565], ["N", 0.3333, 0.1667, 0.1565], ["N", 0.5, 0.5, 0.1565], ["N", 0.6667, 0.8333, 0.1565], ["N", 0.5, 0.0, 0.1565], ["N", 0.6667, 0.3333, 0.1565], ["N", 0.8333, 0.6667, 0.1565], ["N", 0.8333, 0.1667, 0.1565], ["Ga", 0.0, 0.5, 0.1928], ["Ga", 0.1667, 0.8333, 0.1928], ["Ga", 0.0, 0.0, 0.1928], ["Ga", 0.1667, 0.3333, 0.1928], ["Ga", 0.3333, 0.6667, 0.1928], ["Ga", 0.3333, 0.1667, 0.1928], ["Ga", 0.5, 0.5, 0.1928], ["Ga", 0.6667, 0.8333, 0.1928], ["Ga", 0.5, 0.0, 0.1928], ["Ga", 0.6667, 0.3333, 0.1928], ["Ga", 0.8333, 0.6667, 0.1928], ["Ga", 0.8333, 0.1667, 0.1928], ["N", 0.1667, 0.6667, 0.2047], ["N", 0.3333, 1.0, 0.2047], ["N", 0.1667, 0.1667, 0.2047], ["N", 0.3333, 0.5, 0.2047], ["N", 0.5, 0.8333, 0.2047], ["N", 0.5, 0.3333, 0.2047], ["N", 0.6667, 0.6667, 0.2047], ["N", 0.8333, 1.0, 0.2047], ["N", 0.6667, 0.1667, 0.2047], ["N", 0.8333, 0.5, 0.2047], ["N", 0.0, 0.8333, 0.2047], ["N", 1.0, 0.3333, 0.2047], ["H", 0.3333, 1.0, 0.2236], ["H", 0.1667, 0.1667, 0.2236], ["H", 0.3333, 0.5, 0.2236], ["H", 0.5, 0.8333, 0.2236], ["H", 0.6667, 0.6667, 0.2236], ["H", 0.6667, 0.1667, 0.2236], ["H", 0.8333, 0.5, 0.2236], ["H", 0.0, 0.8333, 0.2236], ["H", 1.0, 0.3333, 0.2236], ["O", 0.4931, 0.5049, 0.5561], ["O", 0.0098, 0.1655, 0.9783], ["O", 0.4619, 0.5341, 0.6117], ["Ba", 0.3829, 0.2143, 0.6965], ["Ba", 0.1434, 0.6364, 0.9377], ["O", 0.0861, 0.3162, 0.6139], ["O", 0.2568, 0.0152, 0.6657], ["O", 0.5895, 0.2315, 0.9143], ["La", 0.0938, 0.994, 0.8111], ["O", 0.2812, 0.6168, 0.8366], ["O", 0.6328, 0.2489, 0.6699], ["O", 0.0388, 0.9339, 0.6084], ["O", 0.1563, 0.8481, 0.9629], ["Ba", 0.1379, 0.6203, 0.7609], ["Ba", 0.0877, 0.3504, 0.7], ["O", 0.3061, 0.5689, 0.9078], ["O", 0.3399, 0.6457, 0.9646], ["O", 0.6208, 0.5716, 0.7941], ["Ba", 0.6778, 0.6713, 0.8364], ["Ba", 0.9985, 0.7177, 0.6354], ["La", 0.6188, 0.1709, 0.5795], ["Ba", 0.8349, 0.7107, 0.7652], ["Ba", 0.7108, 0.9623, 0.7682], ["O", 0.8249, 0.1943, 0.5569], ["O", 0.6363, 0.8864, 0.8486], ["Ba", 0.6012, 0.2823, 0.8698], ["O", 0.7924, 0.6088, 0.965], ["La", 0.7127, 0.5815, 0.5757], ["Ba", 0.3422, 0.0585, 0.9335], ["Ba", 0.4536, 0.6846, 0.7289], ["Ba", 0.1121, 0.1189, 0.6448], ["Ba", 0.5074, 0.2952, 0.8086], ["Ba", 0.2078, 0.0199, 0.8718], ["Ba", 0.3499, 0.0121, 0.7555], ["O", 0.8507, 0.4301, 0.8519], ["O", 0.2631, 0.761, 0.617], ["O", 0.4375, 0.7721, 0.775], ["O", 0.7177, 0.8068, 0.734], ["O", 0.114, 0.8122, 0.7895], ["O", 0.4056, 0.0732, 0.8432], ["Ba", 0.8817, 0.2545, 0.8239], ["Ba", 0.8214, 0.4921, 0.6947], ["O", 0.9696, 0.8149, 0.847], ["O", 0.4592, 0.9837, 0.5561], ["Ba", 0.8921, 0.0362, 0.584], ["O", 0.9755, 0.4352, 0.7912], ["O", 0.8552, 0.1881, 0.7384], ["O", 0.4591, 0.1952, 0.6068], ["Ba", 0.9172, 0.8499, 0.9448], ["Ba", 0.5646, 0.4064, 0.6372], ["Ba", 0.8657, 0.9848, 0.8711], ["Ba", 0.6452, 0.0857, 0.7041], ["O", 0.3981, 0.8751, 0.7168], ["O", 0.6914, 0.0731, 0.6095], ["O", 0.9284, 0.9758, 0.7853], ["Ba", 0.9055, 0.9266, 0.7017], ["O", 0.4977, 0.426, 0.849], ["Ba", 0.1771, 0.8614, 0.5796], ["Ba", 0.2561, 0.3619, 0.9373], ["O", 0.1293, 0.2818, 0.554], ["Ba", 0.3702, 0.5395, 0.7935], ["O", 0.9611, 0.4373, 0.9658], ["O", 0.6761, 0.3735, 0.5552], ["O", 0.2463, 0.4609, 0.7475], ["O", 0.9028, 0.5442, 0.7398], ["O", 0.9179, 0.13, 0.6746], ["La", 0.7818, 0.3182, 0.7595], ["Ba", 0.1704, 0.819, 0.6953], ["O", 0.3649, 0.2405, 0.9668], ["O", 0.2608, 0.6336, 0.5553], ["O", 0.8393, 0.8075, 0.9021], ["Ba", 0.9276, 0.6602, 0.8837], ["O", 0.9087, 0.7325, 0.6781], ["Ba", 0.4698, 0.7419, 0.5837], ["Ba", 0.2671, 0.3799, 0.8656], ["O", 0.0761, 0.1491, 0.8438], ["O", 0.9153, 0.686, 0.5523], ["Ba", 0.6917, 0.3326, 0.9518], ["Ba", 0.0558, 0.6292, 0.8251], ["Ba", 0.1148, 0.1898, 0.7552], ["O", 0.2865, 0.3529, 0.6723], ["O", 0.7143, 0.8549, 0.9669], ["Ba", 0.3168, 0.3118, 0.5846], ["O", 0.6625, 0.1594, 0.7947], ["O", 0.1719, 0.0343, 0.7243], ["O", 0.786, 0.5214, 0.6112], ["O", 0.1872, 0.8079, 0.8983], ["Ba", 0.4763, 0.9219, 0.8182], ["Ba", 0.4337, 0.0053, 0.6371], ["Ba", 0.0405, 0.4267, 0.5756], ["O", 0.5784, 0.216, 0.7347], ["Ba", 0.8494, 0.2555, 0.6426], ["O", 0.169, 0.0063, 0.5415], ["Ba", 0.3724, 0.7505, 0.8753], ["Ba", 0.5345, 0.8243, 0.9391], ["O", 0.5217, 0.0237, 0.9632], ["Ba", 0.2631, 0.5287, 0.6398], ["O", 0.2763, 0.1685, 0.7867], ["O", 0.7022, 0.8238, 0.5583], ["O", 0.2342, 0.2003, 0.9049], ["O", 0.04, 0.5086, 0.6739]]}, "definitions": "The barrier for holes is the channel's valence edge less the insulator's, and that for electrons is the insulator's conduction edge less the channel's. By our own rule, the glass's valence edge passes over one filled level for every 20 anions, which in oxides usually puts it 0.2 to 0.7 eV under the highest, and with nitrogen can put it further. Its conduction edge passes over up to as many empty levels that are spread over fewer than ten atoms.", "run_times": ["r²SCAN and HSE06 on the channel's crystal (4 atoms): 11 s on 16 vCPUs (Intel Xeon).", "melt, quench and vibrations of the glass with PET-MAD, 6 runs (88 atoms): 1,085 to 1,331 s each on 4 vCPUs (AMD EPYC).", "r²SCAN relaxation of the glass in the DFT code, 6 runs (88 atoms): 281 to 1,366 s each on 16 vCPUs (AMD EPYC, Intel Xeon).", "levels of the glass in the DFT code, once with HSE06 and twice with dielectric-dependent PBE0, 6 runs (88 atoms): 276 to 841 s each on 16 vCPUs (AMD EPYC, Intel Xeon).", "melt and quench of the insulator on the channel with PET-MAD, 10 runs (269 atoms): 839 to 2,371 s each on 16 vCPUs (AMD EPYC).", "r²SCAN relaxation of the stack in the DFT code, 10 runs (359 atoms): 612 to 1,349 s each on 16 vCPUs (AMD EPYC, Intel Xeon)."]}